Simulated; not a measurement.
{"formula": "PbCO3", "space_group": "Pnma", "property": "point defect", "of": {"defect": "N on O's site", "site": ["O", "4c", 0.097, 0.25, 0.5888]}, "method": {"name": "r²SCAN supercell at one k-point, searched from several starting structures in PBEsol, corrected for its size, and set against HSE06's band edges", "program": "VASP 6.6.1, with our DFT code for the band edges and the permittivity, and pydefect 0.10.1 for the correction", "known_error": "Twenty-four acceptors' levels were 0.26 eV from measured ones on average, and mostly too deep; formation energies were 0.5 eV off for Schottky and Frenkel pairs, nearly all in halides, and a like calculation of neutral oxygen vacancies was 0.8 eV off."}, "notes": ["The remaining notes are on the crystal's structure and ground state.", "The gap in r²SCAN is typically 20 to 30% too narrow, by our tests.", "With spin–orbit coupling a gap in r²SCAN is usually too narrow, so it needn't be nearer the real one than the gap without."], "caution": "Some of these results are doubtful; see the notes after them.", "structure": {"cell": {"a": 6.094, "b": 5.189, "c": 8.529}, "sites": [["Pb", "4c", 0.2459, 0.25, 0.0831], ["C", "4c", 0.0886, 0.25, 0.7397], ["O", "4c", 0.097, 0.25, 0.5888], ["O", "8d", 0.0906, 0.0351, 0.8155]], "relaxed_in": "r²SCAN", "starting_structure": "a calculated one from the Materials Project"}, "values": {"host_band_gap_eV": 4.63, "stable_charges": [1, 0, -1], "transition_levels": [{"charges": "+1/0", "above_valence_band_eV": 0.7, "below_conduction_band_eV": 3.92}, {"charges": "0/-1", "above_valence_band_eV": 1.8, "below_conduction_band_eV": 2.83}], "formation_energy_with_fermi_level_at_valence_band_top_eV": {"+1": 2.06, "0": 2.76, "-1": 4.56}, "formation_energy_with_fermi_level_in_mid_gap_eV": 2.24, "growth_for_these_energies": {"favours_the_defect": "most", "chemical_potentials_from_elements_at_0_K_eV": {"N": -1.03, "O": -2.42}, "in_equilibrium_with": ["elemental C", "N₂ gas at 1000 K and 1 bar", "solid Pb₂O(CO₃) from the Materials Project"]}, "unpaired_electrons": {"+1": 0, "0": 1, "-1": 0}, "capture_of_a_carrier": {"charge_before": 0, "captures": "electron", "zero_phonon_line_eV": 2.83, "relaxation_energy_eV": 1.42, "mean_phonon_energy_meV": 64, "huang_rhys_factor": null, "classical_barrier_to_nonradiative_capture_eV": 0.35, "emission_peak_if_radiative_eV": 1.41, "emission_width_at_300_K_eV": 0.77}}, "ground_state": {"method": "r²SCAN", "program": "our DFT code", "energy_above_hull_meV_per_atom": 0, "magnetic_order": "none"}, "notes_on_the_results": {"notes": ["Charges from +1 to −1 were calculated, in a supercell of 80 atoms whose images lie 10.5 Å apart. There, at one mean-value k-point, away from Γ, VASP relaxed ten defect structures with PBEsol, and then, with r²SCAN, the best at each charge that the defect held. A relaxation stops, often at its first step in the second functional, once it is predicted to gain under 4 meV more in the first or 8 meV in the second, and that gain is counted. One that runs out of steps may have up to 50 meV left. The size correction (after Kumagai and Oba) uses a static permittivity of 20 to 34 by axis. Of two sites it is on the one that is lowest at a charge of −1, by 0.00 eV in PBEsol. Its other charges were started only there, and on another site its levels may differ.", "Aligned by the mean electrostatic potential, HSE06's valence-band top lies 0.52 eV below r²SCAN's, and its conduction-band bottom 0.30 eV above r²SCAN's, whose gap is 3.81 eV with the supercell's settings. These values leave out spin–orbit coupling, which narrows the ground state's gap by 0.27 eV. Unless it is said below, a deep level stays put while those edges move, so its depth changes by that edge's shift.", "At a charge of −1, it has 1 C at 1.32 Å, where O had 1 C at 1.29 Å. At a charge of 0, with one unpaired electron and 69% of the atoms' spin on one N, it has 1 C at 1.32 Å, where O had 1 C at 1.29 Å. At a charge of +1, it has 1 C at 1.33 Å, where O had 1 C at 1.29 Å, and lies 0.6 Å off the site.", "At a charge of 0 the defect can capture an electron from the conduction-band bottom, which frees 2.83 eV. The atoms then move, by 7.5 amu^½ Å in mass-weighted distance, and give 1.42 eV to phonons, so the emission peaks at 1.41 eV. Of that relaxation, 0.45 eV is the correction for the cell's size, mostly for the ions' polarisation beyond it. The motion and its forces are only those within the cell. By the forces that set off that motion, the phonons' mean energy is 64 meV, and so the Huang–Rhys factor is 22. That makes the band 0.71 eV wide at half its height in the cold, and 0.77 eV at 300 K. The two states' parabolas cross 0.35 eV up, which is the classical barrier to capture without light. Any error in HSE06's gap passes into these energies. Stiff modes rule the phonons' mean energy, and far softer ones the atoms' motion, so that Huang–Rhys factor can't be trusted. The electron is taken from its band's edge, though by this method it first traps itself in this crystal, by perhaps 0.20 eV, which would lower the zero-phonon line by as much. In our tests in GaN, this method's emission peaks were 0.15 to 0.9 eV too low.", "N₂ and O₂ are taken as no richer than at 1000 K and 1 bar, and all else is at 0 K. With the Fermi level less than 0.07 eV below the conduction-band bottom its energy is below zero, so it would form until it had pushed the Fermi level back.", "By this method, the last hole at a charge of +1 is bound hardly more deeply, if at all, than one that traps itself in the perfect crystal, which gains 0.83 eV with its self-interaction avoided. So it may belong or pass to the host, and that charge may not be stable. Only the nearest neighbours are listed, so longer bonds may be left out. In such a compound of Pb, HSE06's gap may be too wide as well as too narrow, and the levels' depths err with it. The edges' error also passes into the formation energies of charged states, and of those with a shallow or localised carrier.", "The remaining notes are on the crystal's structure and ground state.", "The crystal's relaxation began in space group P2_1/c with 20 atoms in the primitive cell, and ended within 0.03 Å of the higher symmetry of space group Pnma."]}, "run_times": {"this_property": ["Our DFT code, r²SCAN single point, 2 runs (20 atoms): 13 s (36 k-points) and 24 s (144 k-points) on 4 vCPUs (AMD EPYC).", "Our DFT code, HSE06 single point with band energies (20 atoms, 24 k-points, bands at 1 k-point): 44 s on 16 vCPUs (AMD EPYC).", "Our DFT code, r²SCAN single point with band energies (20 atoms, 90 k-points, bands at 4 k-points): 19 s on 4 vCPUs (AMD EPYC).", "Our DFT code, r²SCAN DFPT Γ-point phonons, permittivity and Born charges with their ground state (20 atoms, 36 k-points, further k-points of its own for the field's response): 36 s on 16 vCPUs (AMD EPYC).", "pydefect, finite-size charge corrections, 11 runs: 2 to 3 s each on 4 vCPUs (AMD EPYC), summing to 23 s.", "Its runs, timed or not, include those on the perfect crystal, and any on an element, but not those behind its hull of competing phases."]}}